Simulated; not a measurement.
{"formula": "Ba5Ta4O15", "space_group": "P-3m1", "property": "the electronic and static permittivities, Born charges and optical vibrations at Γ", "method": {"name": "the dielectric response, starting from the crystal as relaxed in r²SCAN+D3", "program": "our DFT code", "run_in": "r²SCAN+D3", "as_run": ["Our DFT code calculated the response to a field and the vibrations at Γ by perturbation theory in r²SCAN+D3, for the relaxed crystal. The k-mesh may be coarse for the vibrations. It wasn't refined further, since a small error in their forces would change the static permittivity by under 4%."], "by_quantity": ["birefringence: r²SCAN+D3, of the electrons alone, at long wavelengths; in size", "refractive index: r²SCAN+D3, of the electrons alone, at long wavelengths"], "in_general": "Perturbation theory gives the electronic permittivity and, except in most magnets, the Born charges. Where it can't take the ground state's functional, another stands in. Harmonic vibrations give the ions' part. Against measurements, r²SCAN's electronic permittivity was typically 5% off (HSE06's 2%), at worst 31% high or 66% low, and the top frequency 3%. Across 120 crystals, r²SCAN's static permittivity was typically 4% off below 20, and 21% above. Our DFT code gives the electrons' response and force constants. A repeat uses VASP. Our own scripts take slopes where runs give only forces or Berry phases, impose symmetry and sum rules, find the modes, and apply Gonze and Lee's formulas."}, "caution": "Some of these results are doubtful; see the notes after them.", "structure": {"cell": {"a": 5.783, "c": 11.798}, "sites": [["Ba", "1a", 0, 0, 0], ["Ba", "2d", "1/3", "2/3", 0.2116], ["Ba", "2d", "1/3", "2/3", 0.5683], ["Ta", "2c", 0, 0, 0.3144], ["Ta", "2d", "1/3", "2/3", 0.896], ["O", "3e", 0.5, 0, 0], ["O", "6i", 0.1638, 0.8362, 0.3866], ["O", "6i", 0.1686, 0.8314, 0.8089]], "relaxed_in": "r²SCAN+D3", "starting_structure": "a measured one from the Crystallography Open Database"}, "values": {"electronic_permittivity": 4.41, "static_permittivity": 35.5, "refractive_index": 2.1, "birefringence": 0.11, "lowest_optical_vibration_at_Γ_in_cm⁻¹": 69, "highest_vibration_at_Γ_without_the_longitudinal_shift_in_cm⁻¹": 869, "highest_vibration_at_Γ_with_the_longitudinal_shift_in_cm⁻¹": 872}, "notes_on_the_results": {"notes": ["Our DFT code calculated the response to a field and the vibrations at Γ by perturbation theory in r²SCAN+D3, for the relaxed crystal. The k-mesh may be coarse for the vibrations. It wasn't refined further, since a small error in their forces would change the static permittivity by under 4%.", "Electronic permittivity ε∞, with the ions held: 4.56 in the plane of a and b and 4.11 along c, with a mean of 4.41. Well below the gap and above the vibrations, the mean gives a refractive index of 2.100, and the birefringence is 0.110, with the lower index for a field along c.", "Born charges in e, as means over directions, with their range over an element's sites: Ba +2.65 to +3.08, Ta +5.74 to +7.00, O −2.94 to −2.40.", "Static permittivity, with the ions free and the cell held: 44.3 in the plane of a and b and 18.0 along c, with a mean of 35.5. Of the 31.1 that the ions add to the mean, 11.0 comes from the vibration at 189 cm⁻¹ (kinetic energy 55% O and 43% Ta), 5.67 from that at 69 cm⁻¹ (74% Ba and 18% Ta) and 5.47 from that at 139 cm⁻¹ (63% Ba, 20% O and 17% Ta). The polar vibrations' mean frequency, weighted by what each adds and taken over inverse squares, is 121 cm⁻¹.", "Optical vibrations at Γ, without the longitudinal shift, run from 69 to 869 cm⁻¹, and number 69. The lowest one's kinetic energy is 74% Ba and 18% Ta, and the highest one's 98% O. With the field that a long polar wave brings, the highest frequency in any direction is 872 cm⁻¹."]}, "run_times": {"this_calculation": ["Our DFT code, r²SCAN+D3 DFPT Γ-point phonons, permittivity and Born charges with their ground state (24 atoms, 36 k-points, further k-points of its own for the field's response): 36 s on 16 vCPUs (AMD EPYC)."]}}